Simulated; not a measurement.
{"formula": "Gd2RhAl3", "space_group": "P6_3/mmc", "property": "Bader charges", "method": {"name": "r²SCAN, with Bader's analysis of the density", "program": "our DFT code", "known_error": "In our tests on over 100 crystals, our DFT code's and VASP's mean charges of an element differed by 0.01 e in the median, and by about 0.3 e at most, in perchlorates, where our DFT code's match a calculation with all the electrons."}, "notes": ["A Bader charge is not an oxidation state: in a salt it's usually smaller, and in an alloy it also counts how the atoms share the space.", "Our own script averages the atoms' charges, and gives any maximum of the density on a bond between two like atoms of a non-metal or metalloid to those atoms.", "Electrons between the atoms, as in an electride, count as an atom's unless the density has a maximum there.", "The remaining notes are on the crystal's structure and ground state.", "r²SCAN can choose the wrong magnetic order in a metal."], "caution": "The crystal's structure or ground state is in some doubt; see the notes after the results.", "structure": {"cell": {"a": 5.575, "c": 8.677}, "sites": [["Gd", "4f", "1/3", "2/3", 0.0555], ["Rh", "2a", 0, 0, 0], ["Al", "6h", 0.8381, 0.6762, 0.25]], "relaxed_in": "r²SCAN", "starting_structure": "a calculated one from the Alexandria database"}, "values": {"mean_charges_e": {"Gd": 1.24, "Rh": -2.96, "Al": 0.16}, "mean_basin_volumes_Å3": {"Gd": 18.6, "Rh": 30.1, "Al": 16.4}}, "ground_state": {"method": "r²SCAN", "program": "our DFT code", "energy_above_hull_meV_per_atom": 0, "magnetic_order": "antiferromagnetic", "kind_of_order_is_decided_in_this_method": false}, "notes_on_the_results": {"notes": ["The remaining notes are on the crystal's structure and ground state.", "The magnetic order is undecided, since the lowest states are too close to rank with confidence."]}, "run_times": {"this_property": ["Our DFT code, r²SCAN single point with Bader charges (24 atoms, 300 k-points, spin-polarised): 3.5 min on 16 vCPUs (Intel Xeon)."]}}